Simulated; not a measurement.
{"formula": "CsNaHfS3", "space_group": "Cmcm", "property": "effective masses", "method": {"name": "r²SCAN+rVV10 without spin–orbit coupling or phonons, as the bare bands' conductivity masses, averaged over each edge's carriers at 300 K", "program": "The DFT code and BoltzTraP2 26.3.1", "known_error": "In our tests against HSE06 with spin–orbit coupling, r²SCAN's mean masses were 8% off for the electrons of 12 semiconductors and 13% off for the holes of nine, which were mostly too light."}, "notes": ["A carrier's mass is the harmonic mean over directions.", "The distance to the next band is the least at one k-point, among the states within 0.1 eV of the edge.", "Coordinates of k are in the reciprocal axes of the conventional cell.", "The remaining notes are on the crystal's structure and ground state.", "The gap in r²SCAN+rVV10 is typically 20 to 30% too narrow, by our tests."], "values": {"electron_mass_mₑ": 0.61, "electron_masses_by_direction_mₑ": {"along c": 0.3, "along a": 0.64, "along b": 16}, "electron_density_of_states_mass_mₑ": 1.2, "effective_density_of_conduction_states_at_300_K_per_cm3": 3.3e+19, "conduction_bottom_at": "Γ", "distance_to_the_next_conduction_band_eV": 1.05, "hole_mass_mₑ": 1.4, "hole_masses_by_direction_mₑ": {"along c": 0.6, "along b": 2.1, "along a": 14}, "hole_density_of_states_mass_mₑ": 2.8, "effective_density_of_valence_states_at_300_K_per_cm3": 1.2e+20, "valence_top_at": "zone-boundary point k = (0, 1, 0)", "distance_to_the_next_valence_band_eV": 0.14}, "structure": {"cell": {"a": 7.272, "b": 13.279, "c": 6.972}, "sites": [["Cs", "4c", 0, 0.2364, 0.25], ["Na", "4c", 0, 0.9291, 0.25], ["Hf", "4c", 0, 0.552, 0.25], ["S", "4c", 0, 0.7265, 0.25], ["S", "8e", 0.2689, 0, 0]], "relaxed_in": "r²SCAN+rVV10", "starting_structure": "a calculated one, made by putting other elements into a structure from the Materials Project or the Crystallography Open Database and relaxing it with the learned potential PET-OMat"}, "ground_state": {"method": "r²SCAN+rVV10", "program": "dft", "energy_above_hull_meV_per_atom": 40, "magnetic_order": "none"}, "run_times": {"this_property": ["r²SCAN+rVV10 single point with band energies, 6 runs (12 atoms, 36 k-points): from 4 s (bands at 36 k-points) to 19 s (bands at 178 k-points) on 16 vCPUs, summing to 67 s.", "BoltzTraP2, band interpolation and Boltzmann transport (12 atoms, 6 bands, 621 irreducible k-points): 14 s on 4 vCPUs (AMD EPYC).", "Together these used 19 vCPU-minutes."]}}